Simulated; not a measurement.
{"formula": "HfNiCuAl", "space_group": "P-6m2", "property": "orbital make-up of the electronic states", "method": {"name": "r²SCAN, with Löwdin's projections of the states", "program": "our DFT code", "known_error": "In our tests on 61 crystals, our DFT code and VASP agreed within 0.05 eV on a centre and 1 point on a share nine times in ten, but another choice of orbitals often changes a share by 10 to 60% of itself, and typically moves a centre by 0.1 eV, or by 0.3 for an early metal's d and 0.7 for a metal's p."}, "notes": ["Our DFT code projects the states on free atoms' orbitals, made orthogonal by Löwdin's method, and our own script averages over energy, so counts and shares are approximate.", "A shell's centre is the mean energy of the middle 80% of its filled states, over all its element's atoms, and its marks are the means around their 10% and 90% points. Its count includes its share of the bonds, so a formally empty shell has one too.", "Energies are from the Fermi level, and states are counted down to −12 eV, or −17 for Hf 5d and Al 3p. A shell may have gaps between its marks, so its centre is a mean and needn't be a level. Weight in a distant band can pull a mark far out, and the centre too.", "Densities of states are of both spins, and are converged to about 5%, except beside narrow peaks and in dips. Those at the Fermi level are averaged over about 0.1 eV, so beside a steep edge they take in its tail.", "The rest of the states lies in shells that aren't named, such as most elements' outer s, or in no orbital, as between the atoms. Most metals' empty p shells aren't projected on, so their neighbours' counts and shares take in part of that weight.", "These states are calculated without spin–orbit coupling, which would split Hf 5d."], "caution": "The crystal's structure or ground state is in some doubt; see the notes after the results.", "values": {"filled_shells": {"Hf 5d": {"electrons_per_atom": 3.2, "centre_eV": -2.6, "lower_mark_eV": -5.7, "upper_mark_eV": -0.4}, "Ni 3d": {"electrons_per_atom": 8.8, "centre_eV": -2.19, "lower_mark_eV": -3.5, "upper_mark_eV": -1.2}, "Cu 3d": {"electrons_per_atom": 9.6, "centre_eV": -3.89, "lower_mark_eV": -4.7, "upper_mark_eV": -2.6}, "Al 3p": {"electrons_per_atom": 2.6, "centre_eV": -3.16, "lower_mark_eV": -6.3, "upper_mark_eV": -0.5}}, "states_at_the_fermi_level_per_eV_per_atom": 0.6, "mean_states_per_eV_per_atom_in_ranges_from_the_fermi_level": {"−1.5 to 0 eV": 0.63, "−0.3 to 0 eV": 0.48, "0 to 0.3 eV": 0.44, "0 to 1.5 eV": 0.33}, "shares_at_the_fermi_level_percent": {"Hf 5d": 44, "Ni 3d": 20, "Al 3p": 17, "Cu 3d": 8, "the rest": 11}, "states_at_the_fermi_level_per_eV_per_atom_of_its_element": {"Hf 5d": 1.06, "Ni 3d": 0.47, "Cu 3d": 0.2, "Al 3p": 0.42}}, "structure": {"cell": {"a": 4.118, "c": 7.943}, "sites": [["Hf", "1a", 0, 0, 0], ["Hf", "1d", "1/3", "2/3", 0.5], ["Ni", "2g", 0, 0, 0.3315], ["Cu", "2h", "1/3", "2/3", 0.1628], ["Al", "2i", "2/3", "1/3", 0.2574]], "relaxed_in": "r²SCAN", "starting_structure": "a calculated one from the Open Quantum Materials Database"}, "ground_state": {"method": "r²SCAN", "program": "our DFT code", "energy_above_hull_meV_per_atom": 18, "magnetic_order": "none"}, "notes_on_the_results": {"notes": ["Within 1.5 eV of the Fermi level the density of states, per eV and atom and averaged over about 0.1 eV, is highest (1.02) at the lower end of that range. Within 1.5 eV of the Fermi level it is lowest (0.24) at +1.25 eV.", "The remaining notes are on the crystal's structure and ground state.", "Another structure of this formula, one from Alexandria in space group F-43m, lies 6 meV per atom below the crystal."]}, "run_times": {"this_property": ["Our DFT code, r²SCAN single point with density of states (8 atoms, 500 k-points, 2,916-point k-mesh for the density of states): 43 s on 4 vCPUs (AMD EPYC)."]}}